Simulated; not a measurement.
{"formula": "CaV2O6", "space_group": "C2/m", "property": "the gap and the moments in a hybrid functional", "method": {"name": "a hybrid functional, starting from the crystal as relaxed in r²SCAN", "program": "dft", "settings": {"hybrid": "B3LYP"}, "run_in": "B3LYP", "as_run": ["The DFT code calculated the crystal as relaxed in r²SCAN, with no atom moved, in B3LYP, which has 20% exact exchange at every range, with parameters fitted to molecules."], "in_general": "Bands and any moments are made self-consistent in the hybrid from the ground state's magnetic order, with atoms held and without spin–orbit coupling. The less a crystal screens, the more exact exchange it needs. In our tests against 125 nonmagnetic solids' measured gaps, HSE06 was mostly nearer where PBE0 gave under 5 eV, which averaged 0.5 too wide. PBE0 was nearer above. Beyond 6.5 eV both fell short. The DFT code gives the levels and the moments, and our own scripts find the band edges among them."}, "notes": ["The DFT code calculated the crystal as relaxed in r²SCAN, with no atom moved, in B3LYP, which has 20% exact exchange at every range, with parameters fitted to molecules."], "values": {"band_gap_by_B3LYP_in_eV": 4.76}, "structure": {"cell": {"a": 10.114, "b": 3.636, "c": 7.131, "beta": 103.5}, "sites": [["Ca", "2a", 0, 0, 0], ["V", "4i", 0.2362, 0, 0.6712], ["O", "4i", 0.0902, 0, 0.7284], ["O", "4i", 0.246, 0, 0.3964], ["O", "4i", 0.3601, 0, 0.874]], "relaxed_in": "r²SCAN", "starting_structure": "a calculated one from the Materials Project"}, "notes_on_the_results": {"notes": ["Band gap (B3LYP): 4.76 eV, indirect, from the zone-boundary point k = (1, 0, 0) to the zone-boundary point k = (0.5, 0.5, 0). The least direct gap is 4.78 eV, at the zone-boundary point k = (1, 0, 0). r²SCAN's own gap is 3.20 eV, and its least direct gap is 3.23 eV. Here k is in the reciprocal axes of the conventional cell."]}, "run_times": {"this_calculation": ["B3LYP single point with band energies (9 atoms, 50 k-points, bands at 6 k-points): 24 s on 16 vCPUs (AMD EPYC)."]}}